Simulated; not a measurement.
{"material": "Rh(111) on Nb-ended NbB₂(0001) (aluminium diboride structure)", "family": "metal films on ceramics with which they would react", "design": {"metal": "Rh(111)", "substrate": "NbB2(0001):Nb"}, "interface": "Rh(111) on Nb-ended NbB₂(0001) (aluminium diboride structure)", "metal_structure": "fcc", "model": "A clean film on a clean face, at 0 K. It is strained to a common cell with at least six of its atoms to a layer, and never to a smaller one or a multiple of that, even where the two lattices match, so it usually meets the face at many different sites. The work of adhesion is the work to part them, or twice the metal's surface energy if that is less. The contact angle follows from it by the Young–Dupré equation.", "method": "r²SCAN+rVV10 with PAW at 450 eV, in the DFT code. The learned potential PET-MAD searched for the face's reconstruction and the film's placing, and DFT relaxed the lowest that it found, with the ceramic's lower half held and the film's outer layers rigid. There is no dipole correction. Each material's crystal and surface energy, and an insulator's band edges, were calculated once beforehand, and aren't among this design's timed runs.", "check_against_measurements": {"summary": "This method failed its check. On 45 pairs that would react, changes in the work of adhesion were 1.3 J/m² from those of liquid drops, mostly read at second hand, where 0.45 was allowed and predicting none gives 0.94. Under half of the large changes had the right sign. The drops' works were divided by 0.78, for temperature. A real drop lies on the products of its reaction, while this film lies on the unreacted crystal. The angle was not scored, and the height and any barrier are unchecked.", "properties": {}}, "work_of_adhesion_J_per_m2": 5.34, "work_to_part_J_per_m2": 6.14, "work_to_part_before_sides_relax_J_per_m2": 6.47, "work_to_part_by_PET_MAD_J_per_m2": 5.39, "given_back_as_sides_relax_J_per_m2": {"film": 0.18, "ceramic": 0.15}, "contact_angle_degrees": 0, "metal_surface_energy_J_per_m2": 2.67, "ceramic_surface_energy_mean_of_both_faces_J_per_m2": 3.32, "first_layer_above_highest_ceramic_atom_angstrom": 2.18, "first_layer_to_nearest_ceramic_atom": {"Rh–B": {"least_angstrom": 3.78, "mean_angstrom": 3.87, "film_atoms": 9, "film_atoms_near_the_least": 9, "near_means_within_angstrom": 0.35}, "Rh–Nb": {"least_angstrom": 2.38, "mean_angstrom": 2.52, "film_atoms": 9, "film_atoms_near_the_least": 9, "near_means_within_angstrom": 0.35}}, "in_the_top_angstrom_of_a_cell_of_the_bare_face": "1 Nb", "area_angstrom2": 58.2, "film_principal_strains": [0.0205, 0.0205], "angle_as_laid_between_film_shortest_in_plane_bond_and_face_shortest_repeat_degrees": 19.1, "k_mesh": [4, 4, 1], "structure_relaxed_by_PET_MAD": {"cell_angstrom": [[-6.199, -5.369, 0.0], [1.55, -8.053, 0.0], [0.0, 0.0, 28.011]], "elements": ["B", "B", "B", "B", "B", "B", "B", "B", "B", "B", "B", "B", "B", "B", "Nb", "Nb", "Nb", "Nb", "Nb", "Nb", "Nb", "B", "B", "B", "B", "B", "B", "B", "B", "B", "B", "B", "B", "B", "B", "Nb", "Nb", "Nb", "Nb", "Nb", "Nb", "Nb", "B", "B", "B", "B", "B", "B", "B", "B", "B", "B", "B", "B", "B", "B", "Nb", "Nb", "Nb", "Nb", "Nb", "Nb", "Nb", "Rh", "Rh", "Rh", "Rh", "Rh", "Rh", "Rh", "Rh", "Rh", "Rh", "Rh", "Rh", "Rh", "Rh", "Rh", "Rh", "Rh", "Rh", "Rh", "Rh", "Rh", "Rh", "Rh", "Rh", "Rh", "Rh", "Rh", "Rh", "Rh", "Rh", "Rh", "Rh", "Rh", "Rh", "Rh", "Rh"], "positions_angstrom": [[-3.1, -8.948, 5.5], [-4.65, -6.264, 5.5], [-1.55, -6.264, 5.5], [-3.1, -3.58, 5.5], [-0.0, -3.58, 5.5], [-0.0, -8.948, 5.5], [-4.65, -11.633, 5.5], [-1.55, -9.843, 5.5], [-3.1, -7.159, 5.5], [0.0, -7.159, 5.5], [-1.55, -4.474, 5.5], [-4.65, -9.843, 5.5], [0.0, -1.79, 5.5], [-4.65, -4.474, 5.5], [-3.1, -10.738, 7.157], [-4.65, -8.054, 7.157], [-1.55, -8.054, 7.157], [-3.1, -5.369, 7.157], [0.0, -5.369, 7.157], [-1.55, -2.685, 7.157], [0.0, -0.0, 7.157], [-3.1, -8.948, 8.788], [-4.65, -6.264, 8.788], [-1.55, -6.264, 8.788], [-3.1, -3.579, 8.788], [0.0, -3.579, 8.788], [0.0, -8.948, 8.788], [-4.65, -11.633, 8.788], [-1.55, -9.843, 8.788], [-3.1, -7.158, 8.788], [0.0, -7.158, 8.788], [-1.55, -4.474, 8.788], [-4.65, -9.843, 8.788], [0.0, -1.79, 8.788], [-4.65, -4.474, 8.788], [-3.095, -10.732, 10.461], [-4.646, -8.056, 10.458], [-1.552, -8.05, 10.46], [-3.1, -5.37, 10.464], [0.003, -5.367, 10.463], [-1.548, -2.682, 10.464], [0.002, 0.001, 10.466], [-3.096, -8.946, 12.163], [-4.65, -6.275, 12.155], [-1.555, -6.255, 12.138], [-3.091, -3.577, 12.132], [-0.002, -3.586, 12.133], [-0.004, -8.946, 12.149], [-4.64, -11.627, 12.153], [-1.543, -9.83, 12.153], [-3.108, -7.159, 12.16], [0.003, -7.155, 12.129], [-1.55, -4.476, 12.154], [-4.642, -9.851, 12.15], [0.003, -1.79, 12.138], [-4.651, -4.473, 12.134], [-3.044, -10.746, 13.745], [-4.682, -8.099, 13.752], [-1.539, -7.998, 13.742], [-3.123, -5.348, 13.743], [-0.001, -5.383, 13.744], [-1.531, -2.688, 13.741], [-0.005, 0.002, 13.717], [-5.293, -14.847, 15.882], [-5.814, -12.255, 15.875], [-4.797, -17.445, 15.895], [-3.248, -13.065, 15.884], [-3.891, -10.365, 15.998], [-2.652, -15.678, 16.063], [-7.444, -16.729, 15.895], [-7.926, -14.107, 16.034], [-6.742, -19.428, 15.923], [-5.859, -16.375, 18.189], [-6.338, -13.706, 18.181], [-5.288, -19.025, 18.184], [-3.768, -14.553, 18.193], [-4.296, -11.904, 18.178], [-3.274, -17.218, 18.212], [-7.866, -18.185, 18.185], [-8.439, -15.539, 18.211], [-7.323, -20.848, 18.219], [-6.344, -17.865, 20.323], [-6.861, -15.18, 20.323], [-7.378, -12.496, 20.323], [-4.278, -16.075, 20.323], [-4.794, -13.39, 20.323], [-5.311, -10.706, 20.323], [-2.211, -14.285, 20.323], [-2.728, -11.601, 20.323], [-3.245, -8.916, 20.323], [-5.311, -14.882, 22.511], [-5.828, -12.197, 22.511], [-4.794, -17.566, 22.511], [-3.245, -13.092, 22.511], [-3.761, -10.408, 22.511], [-2.728, -15.777, 22.511], [-7.378, -16.672, 22.511], [-7.894, -13.987, 22.511], [-6.861, -19.356, 22.511]]}, "structure_relaxed_by_DFT": {"cell_angstrom": [[-6.199, -5.369, 0.0], [1.55, -8.053, 0.0], [0.0, 0.0, 28.011]], "elements": ["B", "B", "B", "B", "B", "B", "B", "B", "B", "B", "B", "B", "B", "B", "Nb", "Nb", "Nb", "Nb", "Nb", "Nb", "Nb", "B", "B", "B", "B", "B", "B", "B", "B", "B", "B", "B", "B", "B", "B", "Nb", "Nb", "Nb", "Nb", "Nb", "Nb", "Nb", "B", "B", "B", "B", "B", "B", "B", "B", "B", "B", "B", "B", "B", "B", "Nb", "Nb", "Nb", "Nb", "Nb", "Nb", "Nb", "Rh", "Rh", "Rh", "Rh", "Rh", "Rh", "Rh", "Rh", "Rh", "Rh", "Rh", "Rh", "Rh", "Rh", "Rh", "Rh", "Rh", "Rh", "Rh", "Rh", "Rh", "Rh", "Rh", "Rh", "Rh", "Rh", "Rh", "Rh", "Rh", "Rh", "Rh", "Rh", "Rh", "Rh", "Rh", "Rh"], "positions_angstrom": [[-3.1, -8.948, 5.5], [-4.65, -6.264, 5.5], [-1.55, -6.264, 5.5], [-3.1, -3.58, 5.5], [-0.0, -3.58, 5.5], [-0.0, -8.948, 5.5], [-4.65, -11.633, 5.5], [-1.55, -9.843, 5.5], [-3.1, -7.159, 5.5], [0.0, -7.159, 5.5], [-1.55, -4.474, 5.5], [-4.65, -9.843, 5.5], [0.0, -1.79, 5.5], [-4.65, -4.474, 5.5], [-3.1, -10.738, 7.157], [-4.65, -8.054, 7.157], [-1.55, -8.054, 7.157], [-3.1, -5.369, 7.157], [0.0, -5.369, 7.157], [-1.55, -2.685, 7.157], [0.0, -0.0, 7.157], [-3.1, -8.948, 8.788], [-4.65, -6.264, 8.788], [-1.55, -6.264, 8.788], [-3.1, -3.579, 8.788], [0.0, -3.579, 8.788], [0.0, -8.948, 8.788], [-4.65, -11.633, 8.788], [-1.55, -9.843, 8.788], [-3.1, -7.158, 8.788], [0.0, -7.158, 8.788], [-1.55, -4.474, 8.788], [-4.65, -9.843, 8.788], [0.0, -1.79, 8.788], [-4.65, -4.474, 8.788], [-3.096, -10.735, 10.435], [-4.648, -8.06, 10.435], [-1.558, -8.052, 10.435], [-3.105, -5.373, 10.435], [-0.0, -5.372, 10.432], [-1.552, -2.685, 10.435], [-0.002, -0.003, 10.438], [-3.102, -8.951, 12.125], [-4.652, -6.278, 12.116], [-1.555, -6.257, 12.094], [-3.097, -3.584, 12.09], [-0.01, -3.589, 12.086], [-0.01, -8.949, 12.108], [-4.644, -11.629, 12.116], [-1.548, -9.836, 12.114], [-3.109, -7.16, 12.119], [-0.001, -7.156, 12.083], [-1.555, -4.479, 12.12], [-4.651, -9.854, 12.106], [-0.003, -1.794, 12.093], [-4.651, -4.476, 12.09], [-3.047, -10.762, 13.702], [-4.704, -8.105, 13.697], [-1.536, -7.993, 13.696], [-3.13, -5.354, 13.711], [-0.006, -5.385, 13.711], [-1.537, -2.69, 13.699], [-0.012, -0.002, 13.668], [-5.269, -14.846, 15.854], [-5.816, -12.273, 15.834], [-4.8, -17.445, 15.863], [-3.271, -13.032, 15.846], [-3.898, -10.368, 15.931], [-2.636, -15.654, 15.968], [-7.431, -16.733, 15.858], [-7.897, -14.095, 15.969], [-6.726, -19.398, 15.884], [-5.857, -16.369, 18.112], [-6.347, -13.7, 18.105], [-5.283, -19.015, 18.112], [-3.764, -14.568, 18.111], [-4.279, -11.893, 18.103], [-3.258, -17.209, 18.122], [-7.863, -18.19, 18.107], [-8.44, -15.526, 18.124], [-7.323, -20.851, 18.131], [-6.34, -17.86, 20.236], [-6.857, -15.176, 20.236], [-7.374, -12.491, 20.236], [-4.274, -16.07, 20.236], [-4.791, -13.386, 20.236], [-5.307, -10.702, 20.236], [-2.208, -14.281, 20.236], [-2.724, -11.596, 20.236], [-3.241, -8.912, 20.236], [-5.307, -14.877, 22.424], [-5.824, -12.193, 22.424], [-4.791, -17.562, 22.424], [-3.241, -13.088, 22.424], [-3.757, -10.403, 22.424], [-2.724, -15.772, 22.424], [-7.374, -16.667, 22.424], [-7.89, -13.983, 22.424], [-6.857, -19.351, 22.424]]}, "work_of_adhesion_is_capped": "The calculated work to part is larger than the metal's own work of cohesion, so the work of adhesion is the latter. The work to part is the interface's, and a margin of under about 0.1 J/m² doesn't settle which would break first.", "notes_on_the_results": {"warnings": ["By PET-MAD's energies of known phases, these two would react, by 0.23 eV an atom. This is their contact before any new phase has grown."]}, "run_times": ["search of a film's placings with PET-MAD (99 atoms): 43 s on 16 vCPUs (Intel Xeon).", "r²SCAN+rVV10 relaxation of a slab, 5 runs (36 to 99 atoms): 23 to 472 s each on 16 vCPUs (AMD EPYC, Intel Xeon)."]}